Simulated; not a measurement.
{"title": "On α-AlF₃(01-12) at its fivefold site, SiCl₄ hands one Cl to one Al atom that has 1 already, and leaves with one of the surface's halogen atoms", "sort": "barrier of a ligand exchange", "process": "A model of a step in thermal atomic layer etching. Materials and reagents are varied systematically, so this pair needn't be a known or workable etch.", "equation": "F* + SiCl₄ → Cl* + SiFCl₃", "notation": "A star marks what is bound to the surface. Each gas is the one written molecule, though some would condense or form dimers, as those of Al and Ga do strongly.", "surface": "α-AlF₃(01-12) at its fivefold site. The reacting atom is one of the top Al atoms, chosen for its low coordination. Before any exchange it has 5 F as neighbours, of which no F is terminal. Only paths that hand the ligand to that atom were searched. It already carries 1 Cl in place of as many of the surface's F, in the lowest form that a search with the potential and DFT's relaxations found. That state may be metastable, since the learned potential met a form 0.71 eV below its own lowest, in which a ligand was no longer bonded to the reacting atom, and which DFT didn't calculate.", "series": [{"series": "On fluorides and fluorinated surfaces, SiCl₄ hands one Cl to a metal atom that has 1 already, and leaves with one of the surface's halogen atoms", "what_changes": "the surface", "here": "α-AlF₃(01-12) at its fivefold site"}, {"series": "On surfaces of AlF₃, SiCl₄ hands one Cl to a metal atom that has 1 already, and leaves with one of the surface's halogen atoms", "what_changes": "the face or the site", "here": "α-AlF₃(01-12) at its fivefold site"}, {"series": "On α-AlF₃(01-12) at its fivefold site, a reagent hands one Cl to one Al atom that has 1 already, and leaves with one of the surface's halogen atoms", "what_changes": "the reagent", "here": "SiCl₄"}, {"series": "On α-AlF₃(01-12) at its fivefold site, SiCl₄ hands one Cl after another to one Al atom", "what_changes": "the number that the atom has already", "here": 1}], "method": {"slab": "The slab was cut from the crystal, at r²SCAN+rVV10's lattice, as a stoichiometric and nonpolar one whose ending the learned potential PET-MAD chose. Both its sides were relaxed in r²SCAN+rVV10 before its lowest atoms were held. For this record DFT relaxed all but the 56 held atoms of the slab's 192 (Al₄₈ClF₁₄₃), in a periodic cell of 13.87 by 13.87 Å at 88° (1.92 nm²) that is 27.5 Å high.", "dft": "Plane-wave PAW DFT, with a cutoff of 570 eV (around which the plane waves fade out), the Γ point alone, Gaussian smearing of 0.02 eV and a dipole correction. Each gas is one molecule in a box, at the same cutoff. Structures were converged on r²SCAN+rVV10's own forces, to 0.03 eV/Å unless a doubt says otherwise, by our optimiser, in which a learned potential only chooses the next point. Each energy is then a single point with a search for lower electronic states, magnetic ones included. The values in HSE06-D3(BJ), rev-vdW-DF2, RPBE and ωB97M-V are such single points on r²SCAN+rVV10's structures, and not those methods' own minima or saddles. RPBE has no dispersion term, so can put a state that dispersion binds, as it does a large adsorbed molecule, far too high.", "search": "Paths were searched with the potential PET-MAD (PET-MAD-S 1.6, learned from r²SCAN without spin), with D3(BJ) added. From 64 choices of reacting atoms it relaxed 212 poses with the bonds half made, tried to climb from 33 of them to saddles, and drove the bonds from 20 other starts, and found 34 paths, repeats included. The choices were of these sorts: Si goes to a terminal F that isn't bonded to that Al atom; Si goes to a bridging F of the same Al atom; Si goes to a bridging F that isn't bonded to that Al atom. 3 of the lowest paths were then tried in DFT. The record gives one that runs downhill from the gas if there is one, and otherwise the lowest, preferring those without side reactions. Each saddle has a negative curvature in DFT, and was followed down on both sides. A lower path, or another reaction altogether, may exist. Any barrier between the gas and the path's start wasn't searched for in DFT. Where a path's products lie above its saddle, it was ranked mostly by their energy in the potential. The chosen path began with the reagent's centre already on the anion, so DFT also sought the way there, by drawing that bond apart. The given path starts with the steps that it found. The potential also searched for deeper bound states, from about 30 starts in which the ligand had already passed.", "zero_point_terms": "They are harmonic, from the vibrations of 13 atoms at and around the reacting bonds, with all the others held.", "warnings": "The optimiser's points go through the program's interface for dynamics, which can warn of a trajectory's energy whenever the search jumps to an unrelated structure. A real change of electronic state at a given structure shows against its single point, and is then listed as a doubt."}, "known_errors": ["This sort missed our check against the temperatures at which chlorosilanes begin to exchange Cl for F on fluoride powders, which tests only an order. Over 14 cases, the path's highest point over the free reagent in r²SCAN+rVV10 put 16 of 22 like pairs (73%) in the measured order, where the mark was 75% and chance gives 50%. No other reagent or sort of surface was tested. Si(CH₃)₄, which doesn't react, lay above SiCl₄ on 5 of the 5 fluorides that have both values, where the mark was 5 of 6. No single step's measured barrier was found.", "A search with twice the effort and another seed led DFT to a highest saddle or a product over 0.1 eV lower in 8 of 28 repeated cases (by up to 1.19 eV), and to another sort of outcome in 3. On bare oxides alone, it found a lower one in 4 of 7. A finer k-mesh changed 14 cases' energies by 0.003 eV on average (0.4% of their mean size), and by at most 0.01.", "Molecules and crystals passed our check of the changes between like cases, against measured or tabulated enthalpies, which include the vibrations that these energies lack. r²SCAN+rVV10's mean errors, with their shares of the enthalpies' mean size, were 0.17 eV (5%) for 19 sublimations of halides, 0.10 eV (9%) for 13 gaseous dimers and adducts, 0.31 eV (33%) for 9 gas reactions that each exchange two to four F for Cl (half of it from InF₃ alone) and 0.33 eV (35%) for 4 reactions that form gaseous acetylacetonates. In the first two groups its values mostly lie above the enthalpies. On r²SCAN+rVV10's structures the four shares were 4, 8, 50 and 52% in HSE06-D3(BJ); 11, 10, 39 and 46% in rev-vdW-DF2; 43, 42, 41 and 53% in RPBE; 4, 5, 35 and 24% in ωB97M-V.", "Energies are electronic ones, extrapolated to no smearing, with no zero-point, thermal or entropy terms and no spin–orbit coupling. They hold for this slab and coverage, and the slab's size wasn't varied for this case."], "doubts": ["Some of these results are doubtful; see the notes after them."], "reacting_bonds": {"site_and_mechanism": "Si goes to a terminal F that isn't bonded to that Al atom", "bonds_to_form": ["Cl197–Al16", "Si193–F177"], "bonds_to_break": ["Si193–Cl197"]}, "outcome": "Two saddles were found on the path. Off this path, a larger rise is the leaving molecule's desorption (with any later settling of the surface), after the exchange, from the most strongly bound state that a separate search found.", "values": [{"quantity": "barrier", "definition": "The energy of saddle 2 less that of the adsorbed complex. It's the path's largest rise from a minimum to a later saddle. The path itself starts 0.09 eV above the latter, and no barrier between those two was calculated.", "eV": {"r²SCAN+rVV10": 0.5, "HSE06-D3(BJ)": 0.67, "rev-vdW-DF2": 0.62, "RPBE": 1.2, "ωB97M-V": 0.47}, "agreement": "The slab's 4 methods with dispersion span 0.20 eV, or 40% of r²SCAN+rVV10's value.", "zero_point_term_to_add_eV": {"r²SCAN+rVV10": -0.01}}, {"quantity": "saddle's energy from the gas", "definition": "The energy of saddle 2 less that of the reactants apart. It's negative where the saddle lies below the gas's level.", "eV": {"r²SCAN+rVV10": -0.21, "HSE06-D3(BJ)": 0.02, "rev-vdW-DF2": 0.1, "RPBE": 1.59, "ωB97M-V": -0.22}, "agreement": "The slab's 4 methods with dispersion disagree on the sign, and span 0.32 eV, or 152% of r²SCAN+rVV10's value. RPBE, without dispersion, has the opposite sign to r²SCAN+rVV10.", "zero_point_term_to_add_eV": {"r²SCAN+rVV10": 0.02}}, {"quantity": "reverse barrier", "definition": "The energy of saddle 2 less that of the path's end. It's the largest such rise on the way back from the path's end.", "eV": {"r²SCAN+rVV10": 0.12, "HSE06-D3(BJ)": 0.14, "rev-vdW-DF2": 0.11, "RPBE": 0.2, "ωB97M-V": 0.16}, "agreement": "The slab's 4 methods with dispersion span 0.05 eV, or 42% of r²SCAN+rVV10's value.", "zero_point_term_to_add_eV": {"r²SCAN+rVV10": -0.01}}, {"quantity": "largest rise", "definition": "Each method's own largest rise from one state to a later one, between the reactants and the products, among the path's states that it calculated. In r²SCAN+rVV10 it's from the adsorbed complex to the products apart.", "eV": {"r²SCAN+rVV10": 0.5, "HSE06-D3(BJ)": 0.67, "rev-vdW-DF2": 0.62, "RPBE": 1.59, "ωB97M-V": 0.47}, "agreement": "The slab's 4 methods with dispersion span 0.20 eV, or 40% of r²SCAN+rVV10's value.", "zero_point_term_to_add_eV": {"r²SCAN+rVV10": -0.02}}, {"quantity": "adsorption energy", "definition": "The energy of the adsorbed complex less that of the reactants apart. It's negative where the gas binds, before it reacts. Only places near the reacting sites were searched.", "eV": {"r²SCAN+rVV10": -0.7, "HSE06-D3(BJ)": -0.65, "rev-vdW-DF2": -0.53, "RPBE": 0.39, "ωB97M-V": -0.69}, "agreement": "The slab's 4 methods with dispersion agree on the sign, and span 0.17 eV, or 24% of r²SCAN+rVV10's value. RPBE, without dispersion, has the opposite sign to r²SCAN+rVV10.", "zero_point_term_to_add_eV": {"r²SCAN+rVV10": 0.03}}, {"quantity": "reaction energy", "definition": "The energy of the products apart less that of the reactants apart. It's negative where the step releases energy. The surface after was relaxed from this path's end, and may not be in its lowest form.", "eV": {"r²SCAN+rVV10": -0.2, "HSE06-D3(BJ)": -0.19, "rev-vdW-DF2": -0.14, "RPBE": -0.04, "ωB97M-V": -0.22}, "agreement": "The slab's 4 methods with dispersion agree on the sign, and span 0.08 eV, or 40% of r²SCAN+rVV10's value. RPBE, without dispersion, has the same sign as r²SCAN+rVV10.", "zero_point_term_to_add_eV": {"r²SCAN+rVV10": 0.0}}, {"quantity": "reaction energy before anything leaves", "definition": "The energy of the path's end less that of the reactants apart.", "eV": {"r²SCAN+rVV10": -0.33, "HSE06-D3(BJ)": -0.12, "rev-vdW-DF2": -0.02, "RPBE": 1.39, "ωB97M-V": -0.37}, "agreement": "The slab's 4 methods with dispersion agree on the sign, and span 0.35 eV, or 106% of r²SCAN+rVV10's value. RPBE, without dispersion, has the opposite sign to r²SCAN+rVV10.", "zero_point_term_to_add_eV": {"r²SCAN+rVV10": 0.02}}, {"quantity": "desorption energy of what leaves", "definition": "The energy of the products apart less that of the path's end. It includes the surface's relaxation afterwards, and no barrier to it was searched for.", "eV": {"r²SCAN+rVV10": 0.13, "HSE06-D3(BJ)": -0.07, "rev-vdW-DF2": -0.12, "RPBE": -1.43, "ωB97M-V": 0.16}, "agreement": "The slab's 4 methods with dispersion disagree on the sign, and span 0.28 eV, at least twice the size of r²SCAN+rVV10's value. RPBE, without dispersion, has the opposite sign to r²SCAN+rVV10.", "zero_point_term_to_add_eV": {"r²SCAN+rVV10": -0.02}}, {"quantity": "energy of the deepest bound state that a separate search found", "definition": "From the reactants apart. The potential proposed it, and DFT relaxed it. The way into it wasn't calculated. In it the exchange is done, and the molecule that is to leave is still adsorbed. It has the bonds Al18–Cl197 2.15, Al31–F177 1.93, F177–Si193 1.66, Si193–Cl194 1.99, Si193–Cl195 1.99 and Si193–Cl196 1.99 Å.", "eV": {"r²SCAN+rVV10": -1.31, "HSE06-D3(BJ)": -1.22, "rev-vdW-DF2": -1.02, "RPBE": -0.01, "ωB97M-V": -1.31}, "agreement": "The slab's 4 methods with dispersion agree on the sign, and span 0.29 eV, or 22% of r²SCAN+rVV10's value."}, {"quantity": "rise from that state", "definition": "The energy of the leaving gas and the surface after the step, less that state's. It is the leaving molecule's desorption (with any later settling of the surface), after the exchange, from the most strongly bound state that a separate search found. It matters only if the molecule reaches that state. The other values count from the path's own states.", "eV": {"r²SCAN+rVV10": 1.11, "HSE06-D3(BJ)": 1.03, "rev-vdW-DF2": 0.88, "RPBE": -0.03, "ωB97M-V": 1.09}, "agreement": "The slab's 4 methods with dispersion span 0.23 eV, or 21% of r²SCAN+rVV10's value."}], "rate_constants": {"about": "log₁₀ of rates in s⁻¹ over one saddle at one site, by harmonic transition-state theory. Each takes its method's energies, and r²SCAN+rVV10's quantum vibrations of the atoms that the zero-point terms cover, with those under 50 cm⁻¹ raised to that. The spread is that of the methods with dispersion. It isn't the whole error, since tunnelling, other paths, anharmonic motion and the other atoms' entropy are left out. None is given where a barrier is too low for the theory, or from a molecule that the method binds by under 3kT. They haven't been checked against measurements, and aren't rates of growth or etching.", "tables": [{"of": "From the gas over saddle 2. It's for a free site and an ideal gas at 1 Torr, and holds while adsorbed molecules mostly desorb again. None is given where they would mostly fill the site.", "rates": [{"celsius": 150, "log10_per_second": {"r²SCAN+rVV10": 1.9, "HSE06-D3(BJ)": -0.7, "rev-vdW-DF2": -1.7, "RPBE": -19.5, "ωB97M-V": 2.0}, "spread_in_decades": 3.7}, {"celsius": 250, "log10_per_second": {"r²SCAN+rVV10": 1.6, "HSE06-D3(BJ)": -0.5, "rev-vdW-DF2": -1.3, "RPBE": -15.7, "ωB97M-V": 1.7}, "spread_in_decades": 3.0}, {"celsius": 350, "log10_per_second": {"r²SCAN+rVV10": 1.4, "HSE06-D3(BJ)": -0.4, "rev-vdW-DF2": -1.0, "RPBE": -13.1, "ωB97M-V": 1.5}, "spread_in_decades": 2.5}]}, {"of": "From the adsorbed complex over saddle 2. The molecule can desorb instead, so this doesn't rank gases by how readily they react.", "rates": [{"celsius": 150, "log10_per_second": {"r²SCAN+rVV10": 5.9, "HSE06-D3(BJ)": 3.8, "rev-vdW-DF2": 4.4, "RPBE": null, "ωB97M-V": 6.2}, "spread_in_decades": 2.4}, {"celsius": 250, "log10_per_second": {"r²SCAN+rVV10": 7.0, "HSE06-D3(BJ)": 5.3, "rev-vdW-DF2": 5.8, "RPBE": null, "ωB97M-V": 7.2}, "spread_in_decades": 1.9}, {"celsius": 350, "log10_per_second": {"r²SCAN+rVV10": 7.8, "HSE06-D3(BJ)": 6.3, "rev-vdW-DF2": 6.7, "RPBE": null, "ωB97M-V": 8.0}, "spread_in_decades": 1.7}]}, {"of": "Backwards from the path's end over saddle 2. The molecule can desorb instead, so this doesn't rank gases by how readily they react.", "rates": [{"celsius": 150, "log10_per_second": {"r²SCAN+rVV10": 10.8, "HSE06-D3(BJ)": null, "rev-vdW-DF2": null, "RPBE": null, "ωB97M-V": 10.4}}]}]}, "notes": ["Once the gas had left, the ligand moved to another atom, from Al16 to Al18."], "states": {"about": "All of these are r²SCAN+rVV10's, unless a key names another method. An atom's number is its place in the cell, and a bonded neighbour is any atom within about 1.3 times the sum of the covalent radii, which at a saddle can be a mere contact. Energies count from the surface before the step, with any arriving gas far away. An imaginary wavenumber is from DFT's curvature along a direction that the optimiser's model gave, so its size is a lower limit. A slab's gap and edges are those of the whole thin slab at its k-points, surface states and underside included, so they aren't the material's own. Where a molecule has no bound empty level, its LUMO is a state of its box. The dipole is the whole cell's, and is positive where its positive end is on top.", "in_order": [{"state": "the surface before the step", "is": "a minimum", "bonded_neighbours_Å": {"Al16": "F101 1.74, F103 1.75, F102 1.77, F100 1.78, Cl192 2.20", "F177": "Al18 1.66"}, "bader_charges_e": {"Al16": 2.62, "F177": -0.87}, "gap_eV": {"r²SCAN+rVV10": 6.6, "HSE06-D3(BJ)": 7.66}, "band_edges_from_the_vacuum_eV": {"r²SCAN+rVV10": {"highest_filled": -9.97, "lowest_empty": -3.37}, "HSE06-D3(BJ)": {"highest_filled": -10.78, "lowest_empty": -3.12}}, "dipole_e_Å": 0.05}, {"state": "the arriving gas", "is": "a molecule of SiCl₄", "lengths_Å": {"Si193–Cl197": 2.02}, "bonded_neighbours_Å": {"Si193": "Cl197 2.02, Cl194 2.02, Cl195 2.02, Cl196 2.02", "Cl197": "Si193 2.02"}, "bader_charges_e": {"Si193": 3.03, "Cl197": -0.76}, "homo_lumo_gap_eV": {"r²SCAN+rVV10": 7.08, "HSE06-D3(BJ)": 7.89}}, {"state": "the adsorbed complex", "is": "a minimum off the path, the lowest that was found with the gas whole, which may lie at another site", "energy_eV": -0.7, "lengths_Å": {"Si193–Cl197": 2.01, "Cl196–Al47": 2.53, "Cl196–F180": 2.9}, "bonded_neighbours_Å": {"Al47": "F169 1.77, F65 1.78, F145 1.78, F175 1.79, F146 1.79, Cl196 2.53", "F180": "Al35 1.67", "Si193": "Cl195 2.00, Cl194 2.00, Cl197 2.01, Cl196 2.10", "Cl196": "Si193 2.10, Al47 2.53", "Cl197": "Si193 2.01"}, "bader_charges_e": {"Al47": 2.65, "F180": -0.87, "Si193": 3.02, "Cl196": -0.76, "Cl197": -0.74, "sum over the atoms from the gas": 0.07}, "gap_eV": {"r²SCAN+rVV10": 5.96, "HSE06-D3(BJ)": 6.88}, "dipole_e_Å": 0.62, "other_bonds_since_the_reactants": "Al47–Cl196 formed"}, {"state": "the path's start", "is": "a minimum", "energy_eV": -0.61, "lengths_Å": {"Cl197–Al16": 4.19, "Si193–F177": 3.03, "Si193–Cl197": 2.0}, "other_bonds_since_the_reactants": "Al17–Cl195 formed"}, {"state": "saddle 1", "is": "a saddle", "energy_eV": -0.25, "lengths_Å": {"Cl197–Al16": 3.12, "Si193–F177": 1.9, "Si193–Cl197": 2.1}, "angles_deg": {"Si193–Cl197–Al16": 119, "Cl197–Si193–F177": 83}, "imaginary_wavenumber_per_cm": 16, "bonded_neighbours_Å": {"Al16": "F102 1.75, F101 1.76, F100 1.76, F103 1.77, Cl192 2.31", "F177": "Al18 1.75, Si193 1.90", "Si193": "F177 1.90, Cl194 2.03, Cl196 2.06, Cl197 2.10, Cl195 2.19", "Cl197": "Si193 2.10"}, "bader_charges_e": {"Al16": 2.63, "F177": -0.9, "Si193": 3.03, "Cl197": -0.74}, "gap_eV": {"r²SCAN+rVV10": 5.2, "HSE06-D3(BJ)": 6.09}, "dipole_e_Å": 0.42, "other_bonds_since_the_reactants": "Al17–Cl195 and Al29–F176 formed"}, {"state": "intermediate 1", "is": "a minimum", "energy_eV": -0.34, "lengths_Å": {"Cl197–Al16": 2.53, "Si193–F177": 1.75, "Si193–Cl197": 2.24}, "other_bonds_since_the_reactants": "Al17–Cl195 and Al29–F176 formed"}, {"state": "saddle 2", "is": "a saddle", "energy_eV": -0.21, "lengths_Å": {"Cl197–Al16": 2.28, "Si193–F177": 1.68, "Si193–Cl197": 2.78}, "angles_deg": {"Si193–Cl197–Al16": 108, "Cl197–Si193–F177": 69}, "imaginary_wavenumber_per_cm": 111, "bonded_neighbours_Å": {"Al16": "F100 1.78, F102 1.79, F103 1.83, F101 1.87, Cl197 2.28, Cl192 2.44", "F177": "Si193 1.68, Al18 1.86", "Si193": "F177 1.68, Cl196 1.99, Cl194 2.00, Cl195 2.11", "Cl197": "Al16 2.28"}, "bader_charges_e": {"Al16": 2.62, "F177": -0.91, "Si193": 3.06, "Cl197": -0.74}, "gap_eV": {"r²SCAN+rVV10": 5.04, "HSE06-D3(BJ)": 5.95}, "dipole_e_Å": 0.94, "other_bonds_since_the_reactants": "Al17–Cl195 and Al29–F176 formed"}, {"state": "the path's end", "is": "a minimum", "energy_eV": -0.33, "lengths_Å": {"Cl197–Al16": 2.19, "Si193–F177": 1.65, "Si193–Cl197": 3.43}, "bonded_neighbours_Å": {"Al16": "F102 1.80, F100 1.80, F103 1.84, F101 1.89, Cl197 2.19, Cl192 2.49", "F177": "Si193 1.65, Al18 1.94", "Si193": "F177 1.65, Cl196 1.97, Cl194 1.99, Cl195 2.03", "Cl197": "Al16 2.19"}, "bader_charges_e": {"Al16": 2.61, "F177": -0.9, "Si193": 3.12, "Cl197": -0.8}, "gap_eV": {"r²SCAN+rVV10": 4.98, "HSE06-D3(BJ)": 5.9}, "dipole_e_Å": 1.06, "other_bonds_since_the_reactants": "Al29–F176 formed"}, {"state": "the surface after the step", "is": "a minimum", "lengths_Å": {"Cl197–Al16": 3.67}, "bonded_neighbours_Å": {"Al16": "F101 1.75, F103 1.75, F102 1.77, F100 1.78, Cl192 2.20", "Cl197": "Al18 2.14"}, "bader_charges_e": {"Al16": 2.62, "Cl197": -0.81}, "gap_eV": {"r²SCAN+rVV10": 5.3, "HSE06-D3(BJ)": 6.22}, "band_edges_from_the_vacuum_eV": {"r²SCAN+rVV10": {"highest_filled": -8.68, "lowest_empty": -3.38}, "HSE06-D3(BJ)": {"highest_filled": -9.35, "lowest_empty": -3.13}}, "dipole_e_Å": 0.04, "other_bonds_since_the_reactants": "Al18–Cl197 formed"}, {"state": "the leaving gas", "is": "a molecule of SiCl₃F", "lengths_Å": {"Si193–F177": 1.57}, "bonded_neighbours_Å": {"F177": "Si193 1.57", "Si193": "F177 1.57, Cl195 2.01, Cl196 2.01, Cl194 2.01"}, "bader_charges_e": {"F177": -0.86, "Si193": 3.14}, "homo_lumo_gap_eV": {"r²SCAN+rVV10": 7.46, "HSE06-D3(BJ)": 8.19}}]}, "structures": {"about": "Positions in Å of the reacting groups and the atoms that hold them, with the vacuum along +z. The minima and saddles are r²SCAN+rVV10's. The slab is periodic in its plane, so two bonded atoms may be printed a cell apart.", "the path's start": "Al16 10.93 3.79 14.56; Al17 7.36 0.39 14.66; Al18 10.85 0.36 14.90; F100 12.66 4.11 14.32; F101 10.53 4.21 12.92; F102 9.25 3.40 14.95; F103 11.28 2.08 14.42; F177 10.63 0.78 16.50; Cl192 10.78 5.44 16.00; Si193 8.61 0.96 18.75; Cl194 10.13 -0.15 19.44; Cl195 7.72 -0.11 17.19; Cl196 7.16 1.07 20.15; Cl197 9.15 2.82 18.23", "saddle 1": "Al16 10.92 3.78 14.66; Al17 7.37 0.40 14.70; Al18 10.85 0.23 14.81; F100 12.65 4.08 14.46; F101 10.57 4.15 12.98; F102 9.24 3.48 15.01; F103 11.22 2.04 14.56; F177 10.53 0.52 16.52; Cl192 10.74 5.70 15.93; Si193 9.63 1.11 18.09; Cl194 10.70 -0.28 19.10; Cl195 7.91 0.19 17.09; Cl196 8.44 1.90 19.57; Cl197 10.63 2.90 17.64", "saddle 2": "Al16 11.01 3.70 14.89; Al17 7.33 0.40 14.64; Al18 10.86 0.22 14.70; F100 12.69 4.11 14.48; F101 10.63 4.10 13.10; F102 9.24 3.50 15.09; F103 11.18 1.96 14.37; F177 10.50 0.59 16.49; Cl192 10.66 5.88 15.94; Si193 9.58 1.16 17.77; Cl194 10.57 0.39 19.33; Cl195 7.99 -0.11 17.22; Cl196 8.57 2.82 18.24; Cl197 11.49 3.05 17.02", "the path's end": "Al16 11.06 3.71 14.90; Al17 7.31 0.39 14.60; Al18 10.86 0.23 14.75; F100 12.73 4.15 14.41; F101 10.64 4.10 13.10; F102 9.28 3.50 15.09; F103 11.17 1.95 14.37; F177 10.44 0.61 16.60; Cl192 10.64 5.93 15.94; Si193 9.44 0.74 17.91; Cl194 10.48 -0.10 19.38; Cl195 7.90 -0.42 17.29; Cl196 8.76 2.55 18.29; Cl197 11.68 3.15 16.92", "the deeper bound state": "Al16 10.95 3.76 14.54; Al18 10.84 0.37 14.90; Al31 7.65 7.28 14.67; F100 12.68 4.08 14.31; F101 10.55 4.22 12.91; F102 9.27 3.36 14.91; F103 11.29 2.06 14.33; F177 8.05 6.95 16.52; Cl192 10.80 5.41 15.96; Si193 7.79 7.00 18.15; Cl194 5.90 6.44 18.44; Cl195 8.09 8.92 18.62; Cl196 9.12 5.78 18.98; Cl197 10.50 1.00 16.93"}, "notes_on_the_results": {"doubts": ["By saddle 1, Al29–F176 formed too. The equation doesn't show that, and the energies include it.", "In the adsorbed complex, from which the barrier counts, the gas is bonded to Al47 and not to the reacting site. It binds there by 0.70 eV in r²SCAN+rVV10, so much of that value may be its release, and not the reaction's own barrier."]}, "run_times": ["search for low forms with the learned potential PET-MAD and D3(BJ), 2 runs (192 atoms): 2,365 to 3,221 s each on 16 vCPUs (AMD EPYC).", "r²SCAN+rVV10 relaxation, with the learned potential PET-MAD choosing the steps, 15 runs (192 to 197 atoms): 56 to 963 s each on 16 vCPUs (AMD EPYC, Intel Xeon).", "r²SCAN+rVV10 single point, with a search for lower electronic states, 20 runs (192 to 197 atoms): 77 to 402 s each on 16 vCPUs (AMD EPYC, Intel Xeon, Intel Xeon 6975P-C).", "search for a molecule's low forms with the learned potential OrbMol-v2, 2 runs (5 atoms): 13 to 18 s each on 8 vCPUs (AMD EPYC).", "search for the step's paths with the learned potential PET-MAD and D3(BJ) (197 atoms): 4,339 s on 16 vCPUs (Intel Xeon).", "r²SCAN+rVV10 relaxation of a molecule in the DFT code, with the learned potential PET-MAD choosing the steps, 3 runs (5 atoms): 16 to 24 s each on 8 vCPUs (AMD EPYC).", "r²SCAN+rVV10 single point of a molecule in the DFT code, with a search for lower electronic states, 5 runs (5 atoms): 22 to 35 s each on 8 vCPUs (AMD EPYC).", "r²SCAN+rVV10 search for saddles and their ends in the DFT code, with the learned potential PET-MAD choosing the steps, 2 runs (197 atoms): 822 to 1,927 s each on 16 vCPUs (AMD EPYC, Intel Xeon).", "rev-vdW-DF2 single point of a molecule in the DFT code, with a search for lower electronic states, 4 runs (5 atoms): 15 to 26 s each on 8 vCPUs (AMD EPYC).", "RPBE single point of a molecule in the DFT code, with a search for lower electronic states, 4 runs (5 atoms): 8 to 12 s each on 8 vCPUs (AMD EPYC).", "HSE06-D3(BJ) single point of a molecule in the DFT code, with a search for lower electronic states, 4 runs (5 atoms): 16 to 31 s each on 8 vCPUs (AMD EPYC).", "ωB97M-V single point of a molecule in the DFT code, with a search for lower electronic states, 4 runs (5 atoms): 55 to 99 s each on 8 vCPUs (AMD EPYC).", "rev-vdW-DF2 single point, with a search for lower electronic states, 5 runs (192 to 197 atoms): 57 to 168 s each on 16 vCPUs (AMD EPYC, Intel Xeon).", "RPBE single point, with a search for lower electronic states, 5 runs (192 to 197 atoms): 40 to 117 s each on 16 vCPUs (AMD EPYC, Intel Xeon).", "HSE06-D3(BJ) single point, with a search for lower electronic states, 2 runs (192 to 197 atoms): 20 to 25 s each on one H100.", "ωB97M-V single point, with a search for lower electronic states, 2 runs (192 to 197 atoms): 40 to 43 s each on one H100.", "rev-vdW-DF2 single points on 5 structures in the DFT code, with a search for lower electronic states (197 atoms): 619 s on 16 vCPUs (Intel Xeon).", "RPBE single points on 5 structures in the DFT code, with a search for lower electronic states (197 atoms): 544 s on 16 vCPUs (Intel Xeon).", "HSE06-D3(BJ) single points on 5 structures in the DFT code, with a search for lower electronic states (197 atoms): 98 s on one H100.", "ωB97M-V single points on 5 structures in the DFT code, with a search for lower electronic states (197 atoms): 210 s on one H100.", "r²SCAN+rVV10 force constants by finite differences in the DFT code, 6 runs (192 to 197 atoms): 740 to 2,714 s each on 16 vCPUs (AMD EPYC, Intel Xeon).", "r²SCAN+rVV10 force constants by finite differences in the DFT code, 2 runs (5 atoms): 74 to 120 s each on 8 vCPUs (AMD EPYC).", "search for bound states with the learned potential PET-MAD and D3(BJ) (197 atoms): 612 s on 16 vCPUs (AMD EPYC).", "HSE06-D3(BJ) single point, with a search for lower electronic states, 3 runs (192 atoms): 16 to 21 s each on one H200.", "ωB97M-V single point, with a search for lower electronic states, 3 runs (192 atoms): 45 s each on one H200.", "r²SCAN+rVV10 relaxation of a molecule in the DFT code, with the learned potential OrbMol-v2 choosing the steps, 2 runs (5 atoms): 16 to 17 s each on 16 vCPUs (AMD EPYC)."]}